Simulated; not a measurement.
{"formula": "ErSi2", "space_group": "P6/mmm", "property": "relaxed structure and ground state", "method": {"name": "HSEsol", "program": "our DFT code", "in_general": "The crystal is relaxed with density functional theory in our DFT code, a plane-wave PAW code, using HSEsol, a hybrid of PBEsol with a quarter of exact exchange at short range, with spin. DFT starts from a learned potential's guess (PET-MAD or PET-OMat) where that lies near the starting structure, and from the starting structure too where the guess goes far. A few collinear magnetic orders are tried wherever a moment survives, and the relaxation keeps the starting symmetry unless such an order lowers it. All this is at 0 K, for perfectly ordered crystals, without zero-point energy, spin–orbit coupling, a Hubbard U or long-range dispersion forces. Here r²SCAN relaxes each crystal first and searches its magnetic orders. HSEsol then relaxes it again on a coarser k-mesh, and its energy is corrected to the usual mesh by the change that r²SCAN shows between the two. In HSE06, where we tested it, that leaves an error of about 2 meV per atom in an insulator, and up to 20 in a metal. Where both functionals give a crystal no moments and a gap of over 0.15 eV, and r²SCAN shows that the coarser mesh displaces its structure, that is corrected in the same way.", "caveats": ["Holding 4f in the core can leave false steps in formation energy against La and Lu, which keep it in the valence. We haven't measured them in HSEsol. A frozen 4f shell overstates the lanthanides' contraction. In our r²SCAN tests against measured cells, insulators' volumes were typically 2% too large with Pr or Nd and 1 to 2% too small with Dy to Tm, against 0.5% too large with Y, La or Lu.", "HSEsol keeps HSE06's screening length, which HSE06's authors chose partly by its agreement with 13 solids' measured band gaps.", "The real crystal lacks some of its Si. This is the ideal structure, with none missing.", "Our PAW files hold the 4f electrons of Er in the core, as those of a trivalent ion, so its 4f moments and levels are left out unless a method treats that shell by name."]}, "notes": ["Er is calculated as trivalent, with its 4f electrons held in the core, so their moment and levels are left out. Its PAW file is pslibrary's, regenerated by Quantum ESPRESSO 7.5's atomic code with an added f projector that was set by agreement with VASP.", "Holding 4f in the core can leave false steps in formation energy against La and Lu, which keep it in the valence. We haven't measured them in HSEsol. A frozen 4f shell overstates the lanthanides' contraction. In our r²SCAN tests against measured cells, insulators' volumes were typically 2% too large with Pr or Nd and 1 to 2% too small with Dy to Tm, against 0.5% too large with Y, La or Lu.", "HSEsol began from r²SCAN's result, and ran on a coarser k-mesh. Its energy is corrected to the usual mesh by the change that r²SCAN shows between the two, which in a metal leaves it uncertain by 5 to 20 meV per atom."], "structure": {"cell": {"a": 4.023, "c": 3.852}, "sites": [["Er", "1a", 0, 0, 0], ["Si", "2d", "1/3", "2/3", 0.5]], "relaxed_in": "HSEsol", "starting_structure": "a calculated one from the Materials Project", "before_relaxation": {"space_group": "P6/mmm", "cell": {"a": 4.07, "c": 3.862}, "sites": [["Er", "1a", 0, 0, 0], ["Si", "2d", "1/3", "2/3", 0.5]]}}, "values": {"volume_Å3_per_atom": 18.0, "density_g_per_cm3": 6.87, "band_gap_eV": 0.0, "magnetic_order_without_4f_moments": "none"}, "notes_on_the_results": {"notes": ["Relaxed ErSi₂: space group P6/mmm, 3 atoms in the primitive cell, 18.00 Å³ per atom, 6.87 g/cm³", "Neighbours: Er has 12 Si at 3.02 Å. Si has 3 Si at 2.32 Å and 6 Er at 3.02 Å. The shortest Er–Er distance is 3.85 Å.", "Formation energy: −0.550 eV per atom, from hcp Er (space group P6_3/mmc) and Si (space group Fd-3m).", "Magnetism: no moments. Er's 4f moment is left out, since its 4f electrons are held in the core. No lower state with moments came from a search in r²SCAN.", "r²SCAN had relaxed the crystal to 18.49 Å³ per atom.", "Band gap (HSEsol): none, so it is a metal."]}, "run_times": {"this_calculation": ["The learned potential PET-OMat, first guess at the structure, which DFT may not use (3 atoms): 8 s on 4 vCPUs (AMD EPYC).", "Our DFT code, r²SCAN single point, 13 runs: from 4 s (3 atoms, 6×6×6 k-mesh, spin-polarised) to 25 s (3 atoms, 17×17×17 k-mesh) on 4 vCPUs, summing to 2.0 min.", "Our DFT code, r²SCAN relaxation, 2 runs (3 atoms, 6 steps): 7 s (810 k-points) and 18 s (4,352 k-points) on 4 vCPUs (Intel Xeon).", "Our DFT code, HSEsol relaxation (3 atoms, 8×8×8 k-mesh, 5 steps): 1.7 min on 16 vCPUs (Intel Xeon).", "Together these used 37 vCPU-minutes."]}}